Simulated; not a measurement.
{"formula": "Sr2AuGaP", "space_group": "P2_1/m", "property": "Mössbauer parameters", "of": {"nucleus": "197Au"}, "method": {"name": "r²SCAN+rVV10", "program": "dft", "known_error": "Those of linear gold(I) were 11 to 38% too small, and those of square-planar gold(III) up to 1.9 mm/s off, most of all where the measured one is near zero."}, "notes": ["Spin–orbit coupling is left out, which can move the gradients at and beside Au. In our tests it moved some heavy elements' by next to nothing, and Bi's in Bi₂Se₃ by over half.", "The line was fitted to shifts from −1.47 to +2.45 mm/s, so one outside that range may be further off."], "values": {"sites": {"Au": {"isomer_shift_mm_per_s": null, "quadrupole_splitting_mm_per_s": 5.35, "Vzz_1e21_V_per_m2": 48.0, "asymmetry": 0.56, "Vzz_axis": "at 71° to its shortest bond (to Ga)"}}}, "structure": {"cell": {"a": 6.375, "b": 4.7, "c": 8.999, "beta": 97.86}, "sites": [["Sr", "2e", 0.1533, 0.25, 0.3497], ["Sr", "2e", 0.2482, 0.25, 0.9209], ["Au", "2e", 0.6762, 0.25, 0.379], ["Ga", "2e", 0.4781, 0.25, 0.6343], ["P", "2e", 0.7452, 0.25, 0.8551]], "relaxed_in": "r²SCAN+rVV10", "starting_structure": "a calculated one from the Alexandria database"}, "ground_state": {"method": "r²SCAN+rVV10", "program": "dft", "energy_above_hull_meV_per_atom": 87, "magnetic_order": "none"}, "notes_on_the_results": {"notes": ["The parameters are for atoms at rest. Velocities are for the γ ray of 77.3 keV. The splitting has the sign of eQVzz, for the ground level's tabulated quadrupole moment Q of +547 mb (Stone, IAEA, INDC(NDS)-0833, 2021).", "At Au the isomer shift comes out as +5.84 mm/s.", "By Löwdin's projections in the DFT code, Au's d orbitals hold 9.61 electrons, and dxy + dx²−y² − (dxz + dyz)/2 − dz² is −0.07, with z along the axis of Vzz. These counts move charge from anions to cations, so they compare only between sites with like neighbours, and to about 0.03 electron. A positive imbalance makes Vzz more positive, but uneven p orbitals, which aren't counted, often outweigh it.", "The isomer shift is against a source in Pt, from the density at the nucleus by a straight line that is fitted to the measured shifts of 12 sites. It misses those by nearly a fifth of their range, so the shift isn't given as a value."]}, "run_times": {"this_property": ["r²SCAN+rVV10 single point with electric field gradients (10 atoms, 1,512 k-points): 84 s on 16 vCPUs (Intel Xeon).", "r²SCAN+rVV10 single point with electric field gradients on a coarser k-mesh as a check (10 atoms, 720 k-points): 1.9 min on 4 vCPUs (Intel Xeon).", "r²SCAN+rVV10 single point (10 atoms, 336 k-points): 24 s on 16 vCPUs (Intel Xeon).", "Together these used 36 vCPU-minutes."]}}